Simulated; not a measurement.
{"formula": "Cu2NiO3", "space_group": "Pmmn", "property": "band gap", "method": {"name": "HSE06, without phonons or spin–orbit coupling", "program": "dft", "known_error": "In our tests on 44 magnetic insulators of 3d metals, HSE06 missed the measured gap, mostly an edge of absorption, by 0.7 eV on average, and was usually too wide."}, "notes": ["Whether the gap is direct is judged in the zone of the magnetic cell, which is twice as large as the crystal's primitive cell and folds its bands.", "Excitations within a partly filled d shell can absorb light far below this gap.", "The remaining notes are on the crystal's structure and ground state.", "r²SCAN binds monovalent Cu in oxides too weakly against divalent Cu and the metal, by about 0.1 eV for each Cu atom in our test against measurement. So it makes Cu₂O unstable against CuO and Cu, though the real one is stable.", "r²SCAN+U can choose the wrong magnetic order, or give one to a crystal that really has none."], "structure": {"origin_choice": 2, "cell": {"a": 3.996, "b": 9.349, "c": 3.156}, "sites": [["Cu", "4e", 0.25, 0.5869, 0.1702], ["Ni", "2a", 0.25, 0.25, 0.3694], ["O", "2b", 0.25, 0.75, 0.5337], ["O", "4e", 0.25, 0.0969, 0.8837]], "relaxed_in": "r²SCAN+U (U = 2.4 eV on Ni)", "starting_structure": "a calculated one from the Open Quantum Materials Database"}, "values": {"band_gap_eV": 3.23, "gap_type": "indirect", "least_direct_gap_eV": 3.42, "sizes_of_the_largest_moments_within_atomic_spheres_μB": {"Ni": 1.68, "Cu": 0.7, "O": 0.12}}, "ground_state": {"method": "r²SCAN+U", "program": "dft", "energy_above_hull_meV_per_atom": 47, "band_gap_eV": 1.23, "magnetic_order": "antiferromagnetic"}, "run_times": {"this_property": ["HSE06 single point with band energies (24 atoms, 32 k-points, bands at 5 k-points, spin-polarised): 5.0 min on 16 vCPUs (AMD EPYC)."]}}